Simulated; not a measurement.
{"formula": "Bi12RuO20", "space_group": "I23", "property": "infrared spectrum", "method": {"name": "r²SCAN, from the harmonic vibrations at Γ and the Born charges", "program": "dft", "known_error": "In our tests of r²SCAN on 200 measured infrared and Raman lines of 41 crystals, half of the frequencies were within 1.6% and nine in ten within 7%, soft ones worst, but no intensity was compared with a measurement."}, "notes": ["By symmetry, the optical modes are 8A + 8E, seen in Raman spectra alone; and 24T, seen in both Raman and infrared spectra.", "Only a few kinds of bond are examined in naming a mode's motion, so it may also stretch others.", "The lines are at their harmonic, transverse frequencies, and a negative one is imaginary. Stability away from Γ wasn't calculated. Intensities are areas, averaged over directions and for a mole of the formula as it's written. A relative one has the largest as 100, and is null where symmetry forbids the line. Only the main shares of the kinetic energy are given.", "The values leave out spin–orbit coupling.", "The remaining notes are on the crystal's structure and ground state.", "The gap in r²SCAN is typically 20 to 30% too narrow, by our tests.", "With spin–orbit coupling a gap in r²SCAN is usually too narrow, so it needn't be nearer the real one than the gap without."], "caution": "Some of these results are doubtful; see the notes after them.", "values": {"infrared_active_lines": 24, "strongest_line_cm-1": null, "as_calculated_for_the_unstable_structure": {"strongest_line_cm-1": 305, "its_intensity_km_per_mol": 6101, "total_intensity_km_per_mol": 36485, "highest_polar_longitudinal_frequency_cm-1": 620, "lines": [{"frequency_cm-1": -40, "symmetry": "T", "relative_intensity": 41, "raman_active": true, "kinetic_energy": "Bi 56%, O 25%, Ru 19%"}, {"frequency_cm-1": 48, "symmetry": "T", "relative_intensity": 0, "raman_active": true, "kinetic_energy": "Bi 97%"}, {"frequency_cm-1": 55, "symmetry": "T", "relative_intensity": 2, "raman_active": true, "kinetic_energy": "Bi 92%"}, {"frequency_cm-1": 61, "symmetry": "A", "relative_intensity": null, "raman_active": true, "kinetic_energy": "Bi 89%"}, {"frequency_cm-1": 66, "symmetry": "E", "relative_intensity": null, "raman_active": true, "kinetic_energy": "Bi 97%"}, {"frequency_cm-1": 73, "symmetry": "T", "relative_intensity": 2, "raman_active": true, "kinetic_energy": "Bi 78%"}, {"frequency_cm-1": 85, "symmetry": "T", "relative_intensity": 3, "raman_active": true, "kinetic_energy": "Bi 92%"}, {"frequency_cm-1": 86, "symmetry": "E", "relative_intensity": null, "raman_active": true, "kinetic_energy": "Bi 92%"}, {"frequency_cm-1": 86, "symmetry": "A", "relative_intensity": null, "raman_active": true, "kinetic_energy": "Bi 80%, O 20%"}, {"frequency_cm-1": 100, "symmetry": "T", "relative_intensity": 2, "raman_active": true, "kinetic_energy": "Bi 89%"}, {"frequency_cm-1": 103, "symmetry": "T", "relative_intensity": 60, "raman_active": true, "kinetic_energy": "Ru 42%, O 31%, Bi 27%"}, {"frequency_cm-1": 110, "symmetry": "T", "relative_intensity": 0, "raman_active": true, "kinetic_energy": "Bi 88%"}, {"frequency_cm-1": 128, "symmetry": "E", "relative_intensity": null, "raman_active": true, "kinetic_energy": "Bi 92%"}, {"frequency_cm-1": 128, "symmetry": "T", "relative_intensity": 1, "raman_active": true, "kinetic_energy": "Bi 85%"}, {"frequency_cm-1": 143, "symmetry": "A", "relative_intensity": null, "raman_active": true, "kinetic_energy": "Bi 73%, O 27%"}, {"frequency_cm-1": 160, "symmetry": "A", "relative_intensity": null, "raman_active": true, "kinetic_energy": "O 67%, Bi 33%"}, {"frequency_cm-1": 168, "symmetry": "T", "relative_intensity": 81, "raman_active": true, "kinetic_energy": "O 63%, Bi 36%"}, {"frequency_cm-1": 172, "symmetry": "E", "relative_intensity": null, "raman_active": true, "kinetic_energy": "O 96%"}, {"frequency_cm-1": 179, "symmetry": "T", "relative_intensity": 2, "raman_active": true, "kinetic_energy": "O 95%"}, {"frequency_cm-1": 197, "symmetry": "T", "relative_intensity": 26, "raman_active": true, "kinetic_energy": "O 82%, Bi 16%"}, {"frequency_cm-1": 204, "symmetry": "T", "relative_intensity": 38, "raman_active": true, "kinetic_energy": "O 90%"}, {"frequency_cm-1": 238, "symmetry": "T", "relative_intensity": 12, "raman_active": true, "kinetic_energy": "O 94%"}, {"frequency_cm-1": 259, "symmetry": "A", "relative_intensity": null, "raman_active": true, "kinetic_energy": "O 88%"}, {"frequency_cm-1": 266, "symmetry": "E", "relative_intensity": null, "raman_active": true, "kinetic_energy": "O 96%"}, {"frequency_cm-1": 271, "symmetry": "T", "relative_intensity": 0, "raman_active": true, "kinetic_energy": "O 96%"}, {"frequency_cm-1": 305, "symmetry": "T", "relative_intensity": 100, "raman_active": true, "kinetic_energy": "O 89%"}, {"frequency_cm-1": 322, "symmetry": "A", "relative_intensity": null, "raman_active": true, "kinetic_energy": "O 90%"}, {"frequency_cm-1": 352, "symmetry": "T", "relative_intensity": 8, "raman_active": true, "kinetic_energy": "O 95%"}, {"frequency_cm-1": 356, "symmetry": "E", "relative_intensity": null, "raman_active": true, "kinetic_energy": "O 95%"}, {"frequency_cm-1": 366, "symmetry": "T", "relative_intensity": 2, "raman_active": true, "kinetic_energy": "O 95%"}, {"frequency_cm-1": 448, "symmetry": "E", "relative_intensity": null, "raman_active": true, "kinetic_energy": "O 98%"}, {"frequency_cm-1": 453, "symmetry": "T", "relative_intensity": 89, "raman_active": true, "kinetic_energy": "O 97%"}, {"frequency_cm-1": 480, "symmetry": "T", "relative_intensity": 3, "raman_active": true, "kinetic_energy": "O 96%"}, {"frequency_cm-1": 520, "symmetry": "T", "relative_intensity": 77, "raman_active": true, "kinetic_energy": "O 97%"}, {"frequency_cm-1": 538, "symmetry": "T", "relative_intensity": 2, "raman_active": true, "kinetic_energy": "O 92%"}, {"frequency_cm-1": 542, "symmetry": "A", "relative_intensity": null, "raman_active": true, "kinetic_energy": "O 97%"}, {"frequency_cm-1": 576, "symmetry": "T", "relative_intensity": 47, "raman_active": true, "kinetic_energy": "O 94%"}, {"frequency_cm-1": 618, "symmetry": "T", "relative_intensity": 0, "raman_active": true, "kinetic_energy": "O 94%"}, {"frequency_cm-1": 620, "symmetry": "E", "relative_intensity": null, "raman_active": true, "kinetic_energy": "O 97%"}, {"frequency_cm-1": 648, "symmetry": "A", "relative_intensity": null, "raman_active": true, "kinetic_energy": "O 100%", "motion": "stretches Ru–O"}]}}, "structure": {"cell": {"a": 10.234}, "sites": [["Bi", "24f", 0.0166, 0.176, 0.3199], ["Ru", "2a", 0, 0, 0], ["O", "8c", 0.192, 0.192, 0.192], ["O", "8c", 0.3938, 0.3938, 0.3938], ["O", "24f", 0.0117, 0.3663, 0.7458]], "relaxed_in": "r²SCAN", "starting_structure": "a calculated one from the Materials Project"}, "ground_state": {"method": "r²SCAN", "program": "dft", "energy_above_hull_meV_per_atom": 41, "magnetic_order": "none"}, "notes_on_the_results": {"notes": ["The second strongest line, at 453 cm⁻¹, is 89% as strong as the strongest, so a small error could make them change places. No line or strength counts as a value, since the structure is unstable.", "The Born charges, as means over directions and each element's atoms, are 4.36 for Bi, 4.08 for Ru and −2.82 for O. A line's dipole needn't follow from the mean Born charges, since their principal values run from 3.24 to 5.55 for Bi and from −4.20 to −1.34 for O.", "An imaginary frequency means that in r²SCAN the crystal would distort along that vibration. Moving the atoms along the vibration at 40i cm⁻¹ would lower the space group to R3 or C2, or further, depending on how its components are combined.", "The remaining notes are on the crystal's structure and ground state.", "The ground state's band edges weren't searched for again with spin–orbit coupling, so its gap with that may be too wide."]}, "run_times": {"this_property": ["r²SCAN DFPT Γ-point phonons, permittivity and Born charges with their ground state (33 atoms, 4×4×4 k-mesh, further k-points of its own for the field's response): 9 s on one H100 GPU."]}}